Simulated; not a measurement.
{"step": "cyclo[CH(SiCl2)CHCHCHCH]* → cyclo[CH(SiCl)CHCHCHCH]* + Cl*", "face": "CoSi₂(111)", "about": "Part of a network of reactions for the thermal atomic layer deposition of CoSi2 on itself. The slab was cut from the crystal at rev-vdW-DF2's lattice (a = 5.349 Å), and is 10.7 Å thick, with its lowest 50% of atoms held and Si outermost. In rev-vdW-DF2 it had the lowest surface energy of 18 endings of 9 low-index faces that aren't polar, each in its smallest cell, at chemical potentials midway between those of the film's equilibria with its two neighbouring solids. In rev-vdW-DF2's tests of this slab with Cl, CO and an adatom, a finer k-mesh than the energies' moved an energy of adsorption by up to 0.02 eV (1.6%), a wider cell (where the site was the same) by 0.01 eV (1.2%), and more held layers by 0.09 eV (7.5%), where the percentages are of those energies' mean size.", "method": "Plane-wave PAW DFT in our DFT code. rev-vdW-DF2 made the structures and vibrations, from starts that learned potentials proposed, and r²SCAN+rVV10, optB88-vdW and RPBE are single points on those structures. optB88-vdW is close kin to rev-vdW-DF2, so their agreement shows little, and RPBE has no dispersion, so it binds large fragments too weakly. A star marks what is adsorbed. Each fragment is alone in its cell on a clean face, where a film that grows is crowded and rough. Energies are electronic, with no zero-point energy unless they say so. The slab is Co36Si72, with its lowest 54 atoms held, in a cell of 1.12 nm² by 27.5 Å, with a dipole correction. Its k-mesh is 2×2 shifted for structures and 3×3 shifted for energies, which are extrapolated from a Gaussian smearing of 0.2 eV. Each energy had a search for lower electronic states. rev-vdW-DF2's also tested for a magnet, and the other methods have spin only where it found one. Wavenumbers are with the slab held still, so by the reduced mass the stretch of a bond to one of its atoms is too low, by up to about half where that atom is much the lighter. Reactants and products are each at their lowest found, and apart, from runs that aren't among those timed here. Atoms count as bonded within 1.22 times the sum of their covalent radii plus 0.1 Å, and hollows of different stacking aren't told apart.", "search": "The learned potential PET-MAD began 18 scans and 40 guesses with the bonds half made, and refined the lowest, which it also tried at 24 other places. Another learned potential climbed from 32 copies of the lowest tops. DFT tried 4 of the lowest paths, and a lower one may exist. Moves between sites and conformers are taken to be faster than the step. One calculator jumped between all these structures, which is the likely cause of any warning on its trajectory's energy.", "known_errors": ["Against 15 barriers of small molecules on Ru, Rh, Ir and NiAl, derived from measurements (three are those of functionals that match molecular beams, one of them RPBE), the mean absolute error was 0.41 eV (46% of the mean size) in rev-vdW-DF2, 0.50 (55%) in r²SCAN+rVV10, 0.35 (39%) in optB88-vdW and 0.16 (18%) in RPBE. On average rev-vdW-DF2 put the 7 from the gas 0.56 eV (77%) too low, the 5 splittings on the surface 0.29 eV (31%) too low and the 3 recombinations 0.28 eV (22%) too high. In rev-vdW-DF2, 29 differences between them of over 0.2 eV (0.87 on average) were 58% off, and 86% had the right sign. So rev-vdW-DF2 missed our pass mark (0.2 eV and 25%, with differences under 50% off and 85% right in sign). RPBE met it. Trends between faces are barely tested. No measured case had a halogen, a precursor or a large ligand, or was on Mo or a silicide.", "A random 162 steps were searched again on PET-MAD alone, about three times as hard and from another seed. In rev-vdW-DF2 its top was over 0.1 eV lower (about 14% of a typical barrier) in 24, and that much higher in 11. Only 10 of the lower ones were converged saddles that lead to the products, and those were at most 0.5 eV lower.", "As a test of the program alone, VASP made r²SCAN+rVV10 single points on the same structures for 1099 steps of smaller fragments without spin. Its barriers differed from our DFT code's by a mean 0.004 eV (0.6% of their mean size), and by at most 0.03."], "outcome": "The top is a saddle that was converged on DFT's forces, with a negative curvature along its mode. DFT relaxations from its two sides gave the structures before and after it. Those could stop at 0.05 eV/Å, so either may be a shelf and no true minimum.", "top_above_the_reactants_eV": {"rev-vdW-DF2": 0.36, "r²SCAN+rVV10": 0.44, "optB88-vdW": 0.32, "RPBE": 0.26, "range": "0.18 eV, 52% of their mean size (0.12 eV without RPBE)"}, "reaction_energy_eV": {"rev-vdW-DF2": 0.08, "r²SCAN+rVV10": 0.08, "optB88-vdW": 0.08, "RPBE": 0.01, "range": "0.07 eV, of values near zero (0.00 eV without RPBE)", "signs": "too near zero to tell"}, "rates": {"about": "By transition-state theory, at kT/h over the highest in free energy of the top and the two sides, with no tunnelling, diffusion or count of equivalent paths. Where two fragments meet, a constant is per site, and is to be multiplied by both coverages. The adsorbate's atoms vibrate harmonically on a rigid slab, with imaginary modes and those under 50 cm⁻¹ raised to that, which understates the entropy of what is loosely bound.", "°C": [200, 300, 400], "forward": {"rev-vdW-DF2_zero_point_change_to_the_top_eV": -0.03, "rev-vdW-DF2_prefactor_over_the_top_at_300_°C_per_s": "8.4e+12", "log10_rate_constant_per_s": {"rev-vdW-DF2": [9.4, 10.1, 10.5], "r²SCAN+rVV10": [8.5, 9.4, 9.9], "optB88-vdW": [9.8, 10.4, 10.8], "RPBE": [10.4, 10.9, 11.3], "range": [1.9, 1.5, 1.4], "range_without_RPBE": [1.3, 1.0, 0.9]}}, "backward": {"rev-vdW-DF2_zero_point_change_to_the_top_eV": -0.02, "rev-vdW-DF2_prefactor_over_the_top_at_300_°C_per_s": "4.7e+12", "log10_rate_constant_per_s": {"rev-vdW-DF2": [9.9, 10.4, 10.7], "r²SCAN+rVV10": [9.1, 9.7, 10.2], "optB88-vdW": [10.3, 10.7, 11.0], "RPBE": [10.2, 10.7, 11.0], "range": [1.2, 1.0, 0.8], "range_without_RPBE": [1.2, 1.0, 0.8]}}}, "in_rev-vdW-DF2": {"apart": {"cyclo[CH(SiCl2)CHCHCHCH]*": "Si to 1 Si; C to 1 Si (×2); C to 1 Co (×2)", "Cl*": "Cl to 1 Co and 1 Si", "cyclo[CH(SiCl)CHCHCHCH]*": "Si to 1 Co and 2 Si; C to 1 Si (×2)"}, "along_the_path": {"before": {"eV_against_the_top_on_the_structures_mesh": -0.25, "parting_Si2–Cl3_Å": 2.15, "bonded": "Si to 1 Co and 2 Si; C to 1 Si (×2)"}, "top": {"eV_against_the_top_on_the_structures_mesh": 0.0, "parting_Si2–Cl3_Å": 2.74, "bonded": "Si to 1 Co and 2 Si; Cl to 1 Si; C to 1 Si (×2)"}, "after": {"eV_against_the_top_on_the_structures_mesh": -0.28, "parting_Si2–Cl3_Å": 3.56, "bonded": "Si to 1 Co and 1 Si; Cl to 1 Co and 1 Si; C to 1 Si (×2)"}}, "at_the_top": {"bonds_to_the_slab_Å": {"Si2–Co(s)": [2.2], "Si2–Si(s)": [2.57, 2.83], "Cl3–Si(s)": [2.24], "C6–Si(s)": [1.98], "C8–Si(s)": [2.02]}, "own_bonds_Å": {"Cl1–Si2": 2.1, "Si2–C4": 1.92, "C4–C6": 1.56, "C6–C8": 1.59, "C8–C10": 1.49, "C4–C12": 1.5, "C10–C12": 1.34}, "bader_charge_e": -1.39, "bader_charges_e": {"Cl1": -0.73, "Si2": 1.61, "Cl3": -0.68, "C4": -0.62, "C6": -0.56, "C8": -0.51, "C10": -0.03, "C12": -0.05}, "work_function_eV": {"clean": 5.15, "with_it": 4.73}, "d_band_centre_of_the_bonded_atoms_when_clean_eV": -1.26, "largest_move_of_a_slab_atom_Å": 0.22, "wavenumbers_cm-1": "99i 59 75 98 122 141 148 181 215 253 269 284 353 472 501 606 658 709 730 752 822 901 917 968 993 1022 1051 1080 1094 1140 1199 1213 1307 1570 2900 2931 2944 3085 3114", "structure_Å": "Cl1 0.00 0.00 2.88; Si2 1.37 -1.02 1.66; Cl3 -0.21 -3.20 2.19; C4 2.94 -1.32 2.72; H5 2.71 -2.13 3.43; C6 4.14 -1.66 1.78; H7 4.74 -2.47 2.23; C8 5.04 -0.35 1.76; H9 6.09 -0.61 1.96; C10 4.46 0.49 2.85; H11 4.91 1.43 3.16; C12 3.34 -0.03 3.38; H13 2.75 0.42 4.18; Co(s) 1.46 -1.36 -0.51; Si(s) -0.42 -2.52 0.07; Si(s) 1.53 0.93 -0.02; Si(s) 3.49 -2.40 0.07; Si(s) 5.24 0.72 0.07"}}, "run_times": ["a search for a fragment's poses with the learned potential PET-MAD (121 atoms): 831 s on 16 vCPUs (AMD EPYC).", "a search for a step's saddles with the learned potential PET-MAD (121 atoms): 2,316 s on 16 vCPUs (AMD EPYC).", "rev-vdW-DF2 search for a saddle and its ends in our DFT code, with the learned potential PET-MAD choosing the steps, 2 runs (121 atoms): 696 to 1,027 s each on 16 vCPUs (AMD EPYC).", "rev-vdW-DF2 relaxation of a slab in our DFT code (108 atoms): 32 s on 16 vCPUs (AMD EPYC).", "rev-vdW-DF2 single point on a slab in our DFT code, with a search for lower electronic states, 3 runs (108 to 121 atoms): 19 to 470 s each on 16 vCPUs (AMD EPYC).", "r²SCAN+rVV10 single point on a slab in our DFT code, with a search for lower electronic states, 2 runs (108 to 121 atoms): 115 to 252 s each on 16 vCPUs (AMD EPYC).", "optB88-vdW single point on a slab in our DFT code, with a search for lower electronic states, 2 runs (108 to 121 atoms): 45 to 93 s each on 16 vCPUs (AMD EPYC).", "RPBE single point on a slab in our DFT code, with a search for lower electronic states, 2 runs (108 to 121 atoms): 34 to 57 s each on 16 vCPUs (AMD EPYC).", "searches for saddles and their ends with a learned potential, and not DFT (121 atoms): 16 s on one shared H100.", "rev-vdW-DF2 force constants of an adsorbate by finite differences in our DFT code, 3 runs (121 atoms): 485 to 570 s each on 16 vCPUs (AMD EPYC)."]}